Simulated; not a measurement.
{"formula": "Mg3SnSe4", "space_group": "I-42m", "property": "spin–orbit splittings at the band edges", "method": {"name": "r²SCAN with spin–orbit coupling", "program": "dft", "known_error": "In our tests on 11 semiconductors with no atom heavier than tellurium, r²SCAN's split-off energies were typically 5% under the measured ones (in Carrier and Wei, arXiv:cond-mat/0403409), while its gaps are usually too narrow, and its spin splittings have had only one test against measurement (Sakano et al., arXiv:1205.3005)."}, "notes": ["The bands, and so the gap, were made self-consistent with spin–orbit coupling, with no atom moved.", "Coordinates of k are in the reciprocal axes of the conventional cell.", "The remaining notes are on the crystal's structure and ground state.", "The gap in r²SCAN+rVV10 is typically 20 to 30% too narrow, by our tests."], "structure": {"cell": {"a": 6.158, "c": 12.08}, "sites": [["Mg", "2a", 0, 0, 0], ["Mg", "4d", 0, 0.5, 0.25], ["Sn", "2b", 0, 0, 0.5], ["Se", "8i", 0.2265, 0.2265, 0.1355]], "relaxed_in": "r²SCAN+rVV10", "starting_structure": "a calculated one from the Alexandria database"}, "values": {"r²SCAN_gap_without_the_coupling_eV": 1.28, "r²SCAN_gap_with_the_coupling_eV": 1.23, "valence_top_at": "near k = (0.44, 0, 0)", "conduction_bottom_at": "near k = (0.03, 0.03, 1)", "valence_spin_splitting_meV": 5, "conduction_spin_splitting_meV": 31, "conduction_spin_splitting_coefficient_α_eV_Å": 0.39}, "ground_state": {"method": "r²SCAN+rVV10", "program": "dft", "energy_above_hull_meV_per_atom": 151, "magnetic_order": "none"}, "notes_on_the_results": {"notes": ["Without the coupling, neither edge is a threefold level that lies clear of the other bands, so no split-off energy is given.", "Spins at the valence edge: the band's two branches lie 5.1 meV apart. The edge is a valley away from the k-points at which time reversal makes them meet, so it has no linear coefficient. Of such points the band comes nearest to the edge at the zone-boundary point k = (0.5, 0, 0.5), 0.6 meV lower, near which its branches part by 2αk, with α of 0.10 eV Å across [1 0 2] and next to nothing along it.", "Spins at the conduction edge: the band's two branches lie 31 meV apart. The edge lies 0.040 Å⁻¹ from the zone-boundary point k = (0, 0, 1), where time reversal makes them meet, and 8.1 meV lower than the band there. Near that point they part by 2αk, with a linear coefficient α of 0.39 eV Å across [0 0 1] and next to nothing along it. The two branches carry next to no spin. What they have is about 7% of a full spin, and its share on one axis, 50%, doesn't count."]}, "run_times": {"this_property": ["r²SCAN single point, 2 runs (8 atoms): 7 s (36 k-points) and 11 s (200 k-points) on 4 vCPUs (AMD EPYC).", "r²SCAN single point with band energies, 2 runs (8 atoms, 36 k-points): 12 s (bands at 29 k-points) and 16 s (bands at 50 k-points) on 4 vCPUs (AMD EPYC).", "r²SCAN+SOC single point with band energies (8 atoms, 36 k-points, with a search for the band edges over many further k-points): 21 s on 16 vCPUs (AMD EPYC).", "Together these used 8.7 vCPU-minutes."]}}